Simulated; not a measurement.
{"formula": "Ag2AlBS4", "space_group": "I-4", "property": "pair of antisites", "of": {"defect": "Al and B on each other's sites", "charge": 0}, "method": {"name": "r²SCAN supercell, relaxed in a fixed cell", "program": "dft", "known_error": "It wasn't checked against measurement; in our tests larger cells changed it by up to 0.52 eV, and may change it by more where the two atoms aren't neighbours or leave their sites."}, "notes": ["Two nearby atoms of unlike elements, from among Ag, Al and B, were exchanged in a supercell of 64 atoms that repeats every 11.2 Å, and all atoms were relaxed in the fixed cell.", "Only the neutral defect was calculated, though in a crystal with a gap a charged one may cost less.", "An element's sites are numbered in the order in which the structure lists them.", "The remaining notes are on the crystal's structure and ground state.", "r²SCAN puts Cu's and Ag's filled d levels too high, so such a compound's gap is typically 0.6 to 1.1 eV too narrow, and can close."], "structure": {"cell": {"a": 5.59, "c": 9.546}, "sites": [["Ag", "2a", 0, 0, 0], ["Ag", "2c", 0, 0.5, 0.25], ["Al", "2b", 0, 0, 0.5], ["B", "2d", 0, 0.5, 0.75], ["S", "8g", 0.1821, 0.2784, 0.6353]], "relaxed_in": "r²SCAN", "starting_structure": "a calculated one from the Alexandria database"}, "values": {"energy_to_exchange_two_nearby_atoms_eV": 0.41}, "ground_state": {"method": "r²SCAN", "program": "dft", "energy_above_hull_meV_per_atom": 28, "magnetic_order": "none"}, "notes_on_the_results": {"notes": ["The cheapest pair is Al–B (3.68 Å), whose exchange takes 0.41 eV.", "The mean distance to the atoms that were nearest to each site goes from 2.26 to 1.98 Å with B on Al's site (4 S) and from 1.94 to 2.24 Å with Al on B's site (4 S). The distances that shorten by 0.4 Å or more, to under 3.6 Å, are 4 S–S from 3.69 to 3.19 Å and 2 S–S from 3.70 to 3.29 Å.", "The crystal's gap in r²SCAN is 2.56 eV, and the swap leaves no level deep in it, and no free electrons or holes.", "A learned potential (PET-OMat) gave DFT its first guess, and found no other low minimum by pushing the atoms around this pair, leaving aside any in which it goes back. Further pairs were relaxed only with that potential, which puts Ag1–Al (3.95 Å), Ag2–Al (3.68 Å), Ag2–B (3.95 Å) and Ag1–B (3.68 Å) higher, though it can misrank them."]}, "run_times": {"this_property": ["The learned potential PET-OMat, relaxations of a supercell with an antisite pair (64 atoms, 5 defect positions): 43 s on 16 vCPUs (AMD EPYC).", "r²SCAN relaxation in a fixed cell, 2 runs (64 atoms, 9 k-points): 30 s (4 steps) and 46 s (5 steps) on 16 vCPUs (AMD EPYC).", "r²SCAN single point, 3 runs (64 atoms): from 27 s (16 k-points) to 52 s (9 k-points, spin-polarised) on 16 vCPUs (AMD EPYC), summing to 1.9 min.", "r²SCAN single point, 2 runs (8 atoms): 6 s (72 k-points) and 7 s (128 k-points) on 4 vCPUs.", "Together these used 64 vCPU-minutes.", "Its runs, timed or not, include those on the perfect crystal."]}}